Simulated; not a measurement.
{"formula": "CrB2", "space_group": "P6/mmm", "property": "sound speeds, the Debye temperature, and rough estimates of the thermal conductivity", "method": {"name": "Christoffel's equation for sound, starting from the crystal as relaxed in PBE", "program": "dft", "run_in": "PBE", "by_quantity": ["Debye temperature, longitudinal speed of sound, transverse speed of sound: PBE, from the elastic constants"], "in_general": "The elastic constants, from strained cells in the ground state's own method, give the speeds and the Debye temperature. Cahill's model gives the conductivity of a glass, and Slack's formula a rough one for the crystal, with no scattering calculated and the anharmonicity guessed from Poisson's ratio. In our test on 51 measured crystals, with r²SCAN's elastic constants, Slack's was typically off by a factor of 2.6, either way. The ground state's own program gives the stresses. Our own scripts fit the elastic constants to them, and apply the published formulas."}, "structure": {"cell": {"a": 2.956, "c": 3.047}, "sites": [["Cr", "1a", 0, 0, 0], ["B", "2d", "1/3", "2/3", 0.5]], "relaxed_in": "PBE", "starting_structure": "a measured one from the Crystallography Open Database"}, "values": {"longitudinal_sound_speed_of_a_polycrystal_in_km/s": 9.83, "shear_sound_speed_of_a_polycrystal_in_km/s": 6.0, "Debye_mean_of_the_sound_speeds_in_km/s": 6.58, "highest_sound_speed_in_any_direction_in_km/s": 10.73, "lowest_sound_speed_in_any_direction_in_km/s": 5.33, "acoustic_impedance_of_a_polycrystal_in_MRayl": 52.1, "Debye_temperature_from_the_elastic_constants_in_K": 992, "least_lattice_thermal_conductivity_at_300_K_by_Cahill's_model_in_W/(m_K)": 1.86, "lattice_thermal_conductivity_at_300_K_by_Slack's_formula_in_W/(m_K)": null}, "notes_on_the_results": {"notes": ["Sound, from the elastic constants by the DFT code's PBE: in a polycrystal 9.83 km/s lengthwise and 6.00 in shear, from a bulk modulus of 258 GPa, a shear modulus of 191 GPa and a density of 5.30 g/cm³. Its acoustic impedance is 52.1 MRayl.", "The three waves' speeds in km/s are 10.73, 6.67 and 5.33 along a; 9.13, 5.33 and 5.33 along c. Over all directions they range from 5.33 to 10.73.", "Debye temperature: 992 K, from a mean speed of 6.58 km/s, which is over the single crystal's directions and weights the slowest waves most.", "Cahill's model gives 1.86 W/(m K) at 300 K for the conductivity that its lattice would have as a glass, which is roughly the least that it could have.", "In PBE it is a metal, whose electrons carry and scatter heat, so Slack's estimate is left out."]}, "run_times": {"this_calculation": ["PBE relaxation in a fixed cell for the elastic constants, 7 runs (12 atoms, 3,432 k-points, spin-polarised): from 60 s (3 steps) to 5.1 min (5 steps) on 16 vCPUs, summing to 18 min."]}}